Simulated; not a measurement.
{"formula": "YAuS2", "space_group": "R-3m", "property": "refractive index and optical absorption", "method": {"name": "r²SCAN+rVV10 by independent particles, moved to HSE06's gap, without excitons, local fields, phonons or spin–orbit coupling", "program": "dft", "known_error": "In our tests on 54 crystals with direct gaps over 1.2 eV, it missed the refractive index measured below the gap by 3% on average, while Abbe numbers were about a quarter too high, and absorption near the edge was often only half the measured."}, "notes": ["If p, d or f levels of Au form a band edge, spin–orbit coupling mixes them, which can brighten a weak or forbidden transition, though not one that parity forbids, and can shrink the spread between polarisations.", "The onsets share the error of HSE06's gap. In our tests on 150 semiconductors to which it gave 1 to 4 eV, HSE06 missed the measured gap by 0.3 eV on average, and was up to about 1 eV too narrow in ionic ones.", "Coordinates of k are in the reciprocal axes of the conventional cell.", "The remaining notes are on the crystal's structure and ground state.", "The gap in r²SCAN+rVV10 is typically 20 to 30% too narrow, by our tests.", "With spin–orbit coupling a gap in r²SCAN+rVV10 is usually too narrow, so it needn't be nearer the real one than the gap without."], "caution": "Some of these results are doubtful; see the notes after them.", "values": {"refractive_index_at_long_wavelengths": 2.35, "electronic_permittivity": 5.53, "refractive_index_at_589_nm": 2.48, "refractive_index_at_589_nm_by_polarisation": {"across c": 2.36, "along c": 2.71}, "birefringence_at_long_wavelengths": 0.306, "birefringence_at_589_nm": 0.345, "abbe_number": 13, "onset_of_direct_absorption_at_1_per_μm_eV": 3.51, "onset_above_band_gap_eV": 0.76, "onset_of_direct_absorption_at_10_per_μm_eV": 3.73, "direct_absorption_at_589_nm_per_μm": 0, "efficiency_of_an_ideal_solar_cell_0.5_μm_thick_by_direct_absorption_percent": 0.9}, "structure": {"cell": {"a": 4.06, "c": 22.081}, "sites": [["Y", "3a", 0, 0, 0], ["Au", "3b", 0, 0, 0.5], ["S", "6c", 0, 0, 0.3968]], "relaxed_in": "r²SCAN+rVV10", "starting_structure": "a calculated one from the Alexandria database"}, "ground_state": {"method": "r²SCAN+rVV10", "program": "dft", "energy_above_hull_meV_per_atom": 78, "magnetic_order": "none"}, "notes_on_the_results": {"notes": ["Every transition is moved up by 0.76 eV, which makes the least direct gap 3.51 eV, as in HSE06. The band gap in HSE06 is 2.75 eV, and without phonons nothing is absorbed between the two.", "The transition across r²SCAN+rVV10's least direct gap, at a point near k = (0.35, 0, 1.29), is weak: its Kane energy 2|p|²/m is 0.92 eV, as a mean over polarisations (1.4 across c and 0.00 along c). The first transition at that point whose mean Kane energy is 1 eV or more lies 0.43 eV higher.", "Some polarisation reaches 1 per μm at 3.51 eV, and at 3.72 eV all of them do, a spread of 0.21 eV. By axis, it is first reached at 3.51 eV across c and 3.72 eV along c.", "Up to 11 eV, the mean ε₂, smoothed by 0.1 eV, has peaks of 7.6 at 4.3 eV, 8.0 at 6.5 eV and 7.8 at 7.3 eV.", "Sunlight (AM1.5G) offers 3.5 mA/cm² above the band gap of 2.75 eV, of which a film 500 nm thick on a mirror, with no reflection at its front, absorbs 0.4 by direct transitions. With only the radiative loss of a perfect absorber with that gap, a film's efficiency would be 0.9%. With so indirect a gap a real film also absorbs with a phonon's help, as silicon does, and could be far more efficient.", "Spin–orbit coupling, which is left out, narrows the least direct gap by 0.09 eV, and may move the onsets by as much.", "The remaining notes are on the crystal's structure and ground state.", "Another structure of this formula, one built by analogy with a form of YCuS₂, in space group Pnma, lies 37 meV per atom below the crystal."]}, "run_times": {"this_property": ["HSE06 single point with band energies (4 atoms, 100 k-points, bands at 4 k-points): 12 s on 16 vCPUs (AMD EPYC).", "r²SCAN+rVV10 single point with independent-particle optics (4 atoms, 196 k-points, 46 bands, k·p interpolation between the k-points): 18 s on 4 vCPUs (AMD EPYC).", "r²SCAN+rVV10 single point with independent-particle optics (4 atoms, 196 k-points, 1 k-point for the optics, 14 empty bands): 9 s on 4 vCPUs (AMD EPYC).", "Together these used 5.0 vCPU-minutes."]}}